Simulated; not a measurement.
{"formula": "Na2Se2", "space_group": "P-62m", "property": "relaxed structure and formation energy", "method": {"name": "r²SCAN+rVV10", "program": "dft"}, "notes": ["A learned potential took the relaxation's first steps, and DFT finished it. No distortion of lower symmetry was looked for, except any that an order of spins or orbitals brings, so the crystal may be unstable against one.", "The hull is built from a list of measured and predicted phases of these elements, in the same method. Most of those were relaxed by a learned potential and then loosely by DFT, which in a few left the potential's cell as it was.", "A label such as Na1 counts that element's sites, in the structure's order.", "The formation energy is relative to bcc Na and trigonal Se."], "caution": "Some of these results are doubtful; see the notes after them.", "values": {"formation_energy_eV_per_atom": -0.968, "energy_above_hull_meV_per_atom": 20, "cohesive_energy_eV_per_atom": 2.88, "band_gap_eV": 0.22, "gap_is_direct": false, "least_direct_gap_eV": 1.23, "density_g_per_cm3": 3.34, "volume_Å3_per_atom": 25.37, "magnetic_order": "none", "dimensions_of_bonding": 3, "is_polar": false, "nearest_neighbours_Å": {"Se–Se": 2.42, "Na–Se": 2.96}, "neighbours": {"Na1": "6 Se (4 at 2.96 and 2 at 2.98 Å)", "Na2": "6 Se (2 at 3.01 and 4 at 3.03 Å)", "Se1": "1 Se at 2.42 Å and 6 Na (3 at 2.98 and 3 at 3.01 Å)", "Se2": "1 Se at 2.44 Å and 6 Na (3 at 2.96 and 3 at 3.03 Å)"}, "shortest_distances_of_other_pairs_Å": {"Na–Na": 3.86}, "lowest_mixture_of_other_formulas": [{"formula": "Na2Se3", "space_group": "Pnma", "share_of_atoms": 0.625, "formation_energy_eV_per_atom": -0.809, "structure_is_by_analogy": true}, {"formula": "Na2Se", "space_group": "Fm-3m", "share_of_atoms": 0.375, "formation_energy_eV_per_atom": -1.253, "structure_is_from": "the Materials Project"}], "energy_above_that_mixture_meV_per_atom": 8}, "measured": ["Measured on Na2Se2 (Li2O2 type, P63/mmc): density 3.35 g/cm³.", "Measured: formation enthalpy -1.006 eV/atom.", "Measured: formation enthalpy -194.2 kJ/mol for NaSe."], "structure": {"cell": {"a": 7.905, "c": 5.626}, "sites": [["Na", "3f", 0.318, 0, 0], ["Na", "3g", 0.6516, 0, 0.5], ["Se", "2e", 0, 0, 0.285], ["Se", "4h", "1/3", "2/3", 0.2165]], "relaxed_in": "r²SCAN+rVV10", "before_relaxation": {"source": "a guess, made by putting other elements into another crystal's structure, and relaxing or resizing it with learned potentials", "space_group": "P-62m", "cell": {"a": 7.962, "c": 5.669}, "sites": [["Na", "3f", 0.3194, 0, 0], ["Na", "3g", 0.6524, 0, 0.5], ["Se", "2e", 0, 0, 0.2862], ["Se", "4h", "1/3", "2/3", 0.2145]]}}, "notes_on_the_results": {"notes": ["With a gap as narrow as this crystal's, r²SCAN+rVV10 can put the wrong valley lowest, as it does in Ge.", "Through its 6 Se, each Na shares edges with 12 Na, and corners with 6 Na (Na–Se–Na 171 to 173°).", "The crystal lies 20 meV per atom above another structure of this formula, one from the Materials Project in space group P6_3/mmc. That structure has a formation energy of −0.987 eV per atom and 24.8 Å³ per atom, and is listed with 8 atoms in its primitive cell. On its own mesh of k-points, that structure's gap is 0.8 eV in r²SCAN+rVV10 (a full calculation, which looks between those k-points, may find it up to 1 eV narrower, or closed). The Materials Project or the COD lists a sample in that space group.", "The relaxed crystal is itself among the listed phases, one built by analogy with a form of NaS.", "No moments survive from a start with parallel spins.", "The band gap is indirect, from Γ to A. The least direct gap lies at A.", "In r²SCAN+rVV10, a gap as narrow as this crystal's is often half the real one, or less."], "on_the_method": {"known_error": "On compounds with a large volume per atom in our tests, it missed measured formation enthalpies by 0.06 eV per atom and volumes by 1.7% on average. Its competing phases and elements may have used any of our builds. Put on one zero, their energies agreed within 0.13 meV per atom in nine of ten, but about one magnetic run in fifty ended in another state."}}, "run_times": {"relaxation_and_ground_state": ["The learned potential PET-MAD, first guess at the structure, which DFT may not use (12 atoms): 10 s on 4 vCPUs (AMD EPYC).", "r²SCAN+rVV10 single point, 2 runs (12 atoms): 22 s (175 k-points) and 23 s (36 k-points, spin-polarised) on 4 vCPUs (Intel Xeon).", "r²SCAN+rVV10 relaxation (12 atoms, 80 k-points, 5 steps): 14 s on 16 vCPUs (Intel Xeon).", "r²SCAN+rVV10 single point with band energies (12 atoms, 96 k-points, bands at 69 k-points): 21 s on 16 vCPUs (Intel Xeon).", "r²SCAN+rVV10 single point with band energies (12 atoms, 96 k-points, bands at 6 k-points): 16 s on 4 vCPUs (Intel Xeon).", "Together these used 14 vCPU-minutes."]}}